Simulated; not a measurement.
{"title": "Diffusion of Cu through NiAl, by Al vacancies", "series": ["Cu in intermetallic compounds, on a host atom's site", "Guests in NiAl, on the Al site"], "method": "Plane-wave PAW DFT in our DFT code, in a neutral periodic cell of the ideal crystal, of fixed size, at 0 K, with no zero-point energy or spin–orbit coupling. The learned potential PET-OMat-S 1.0 proposed starting structures, and gives none of the values. r²SCAN relaxed them with quicker settings: a 2×2×2 k-mesh, a smearing of 0.2 eV, coarser grids, larger cores for a host's late metals, and plane waves that fade out around 390 eV. r²SCAN's energies are single points at those structures, on a 6×6×6 mesh (interpolated from a coarser one) with that cutoff at 510 eV and a search for lower electronic and magnetic states, and are extrapolated from a smearing of 0.1 eV to none. PBEsol, RPBE and optB86b-vdW gave single points on the coarse mesh, with spin only where r²SCAN has moments and with those structures stretched to each one's own lattice, and take r²SCAN's correction for the mesh.", "search": "The potential found 15 forms and tried 56 paths between them. r²SCAN then made 20 relaxations, screened the saddles that could matter by single points, and made 4 climbing-image elastic bands, from bent starts. No saddle's vibrations were calculated. The search allows one vacancy, within 5.2 Å of the guest, and at most one host atom on a wrong site, so it leaves out clusters of vacancies. This is diffusion through the perfect lattice, while in a real film grain boundaries are often much faster.", "definitions": "The migration barrier is the highest saddle of the lowest path found on which the guest can travel without end, over the defect's lowest form. The pair has to travel as a whole, so the vacancy must also get round the guest, or leave it and come back. A binding energy is positive where the two attract. The activation energies are the highest saddle over the lone guest on its site, with and without the cost of making the vacancy, and hold at low temperature while few guests are paired. But where a vacancy costs less than the binding energy, most guests on these sites are paired in equilibrium, so the one with equilibrium vacancies counts from the pair, and equals the migration barrier. Clusters aren't allowed for. A guest that prefers another sort of site has to pay that difference too. A removed host atom goes to a reservoir at either of two limits. Each is where the host meets that pure element (face-centred cubic Ni; face-centred cubic Al) or, if that comes first, where the other element's vacancies cost nothing. Each method has its own limits, which are named as in r²SCAN. These are outer bounds, which ignore antisites, the host's other compounds and any that the guest would form. A relaxation volume is by how much the defect would swell a free crystal, and directions are on the conventional cell's three axes.", "known_errors": "Against measurements, the main method's activation energies with equilibrium vacancies, taken at a pure element's chemical potential or midway between the two and not at these records' narrower limits, were 51% off on average (2.25 eV, and at worst 101% too high, for Mo in MoSi₂) for 10 cases in TiC, ZrC, NbC, NiAl, MoSi₂, TiSi₂, CoSi₂ and TiN, and 9 were too high. That misses our mark for the values. The other functionals erred alike. The cell's size and the search's limits explain a part. The rest, which wasn't tested, is probably that real samples are off stoichiometry, and diffuse by clusters of defects or along boundaries. So diffusion in a real film may be many decades faster. The barrier wasn't checked apart from the other terms. In tests, a final mesh 1.6 times as dense moved 9 barriers by 0.01 eV on average (0.4% of their size, and 0.03 eV at most), and 21 vacancies' formation energies by 0.03 eV on average (1.4% of their size, and 0.13 eV at most). Cells of twice the size moved 14 barriers by 0.09 eV on average (3.0% of their size, and 0.39 eV at most), and 12 vacancies' formation energies by 0.07 eV on average (2.3% of their size, and 0.29 eV at most). VASP in our DFT code's place moved 7 barriers by 0.01 eV on average (0.3% of their size, and 0.02 eV at most), and 4 vacancies' formation energies by 0.01 eV on average (0.3% of their size, and 0.02 eV at most). The search can miss a lower path or form. Of 53 routes that a test searched again, twice as hard and with other potentials, 4 ended with a saddle or a resting form over 0.1 eV lower, and 2 with one that much higher, by up to 23% of the barrier. Binding energies are less sure in proportion. The denser mesh moved 7 of them by 0.03 eV on average (9% of their size, and 0.06 eV at most), and the larger cells moved 10 by 0.04 eV (10%, and 0.14 eV at most).", "host": {"name": "NiAl", "structure": "CsCl type", "space_group": "Pm-3m (221)", "r²SCAN lattice constants, Å": [2.864, 2.864, 2.864], "r²SCAN bulk modulus, GPa": 176, "supercell": "108 sites, at least 12.15 Å from their images", "formation energy, eV per atom": {"r²SCAN": -0.67, "PBEsol": -0.67, "RPBE": -0.64, "optB86b-vdW": -0.66}, "r²SCAN mean Bader charges, e": {"Ni": -1.94, "Al": 1.94}, "r²SCAN chemical potentials, in eV from the pure elements'": {"Ni-rich": {"Ni": 0.0, "Al": -1.34}, "Al-rich (where Ni vacancies cost nothing)": {"Ni": -1.06, "Al": -0.29}}}, "values": {"migration barrier, eV": {"r²SCAN": 2.43, "PBEsol": 2.47, "RPBE": 2.07, "optB86b-vdW": 2.23}, "vacancy's formation energy, eV": {"against pure Al": {"r²SCAN": 2.3, "PBEsol": 2.22, "RPBE": 2.08, "optB86b-vdW": 2.13}, "Ni-rich": {"r²SCAN": 0.96, "PBEsol": 0.88, "RPBE": 0.81, "optB86b-vdW": 0.82}, "Al-rich (where Ni vacancies cost nothing)": {"r²SCAN": 2.01, "PBEsol": 2.0, "RPBE": 1.86, "optB86b-vdW": 1.88}}, "activation energy with equilibrium vacancies, eV": {"Ni-rich": {"r²SCAN": 3.3, "PBEsol": 3.26, "RPBE": 2.79, "optB86b-vdW": 2.97}, "Al-rich (where Ni vacancies cost nothing)": {"r²SCAN": 4.36, "PBEsol": 4.38, "RPBE": 3.83, "optB86b-vdW": 4.03}}, "the lone vacancy": "It rebuilds itself, which gains 0.47 eV in r²SCAN with the quicker settings. Empty or shared site: Ni. An atom of Ni stands on a site of Al.", "binding energy of the lowest pair, eV": {"r²SCAN": 0.08, "PBEsol": 0.09, "RPBE": 0.1, "optB86b-vdW": 0.08}, "activation energy at a fixed concentration of vacancies, eV": {"r²SCAN": 2.35, "PBEsol": 2.38, "RPBE": 1.97, "optB86b-vdW": 2.15}, "the path's highest hop that moves the guest": {"in which": "the guest moves 2.93 Å", "its top over the lowest pair, eV": {"r²SCAN": 2.43, "PBEsol": 2.47, "RPBE": 2.07, "optB86b-vdW": 2.23}}, "directions": "That barrier is for travel in all three dimensions.", "agreement": "r²SCAN, PBEsol, RPBE and optB86b-vdW put the migration barrier from 2.07 to 2.47 eV, a spread of 16% of r²SCAN's value."}, "rates": {"about": "Each is log₁₀ of a rate in s⁻¹, as ν exp(−E/kT) with that functional's energy. ν is 4 THz, the frequency in a sine-shaped well of the limiting hop's r²SCAN height, length and mass. That leaves out the entropy and the number of equivalent hops, which can add two or more decades, and an error of 0.1 eV is 0.75 decades at 400 °C.", "one pair's passages over the highest saddle": {"100 °C": {"r²SCAN": -20.2, "PBEsol": -20.7, "RPBE": -15.4, "optB86b-vdW": -17.6}, "400 °C": {"r²SCAN": -5.6, "PBEsol": -5.9, "RPBE": -2.9, "optB86b-vdW": -4.1}, "800 °C": {"r²SCAN": 1.2, "PBEsol": 1.0, "RPBE": 2.9, "optB86b-vdW": 2.1}}}, "the lowest form, in r²SCAN": {"form": "The guest is on a site of Al, 0.08 Å from its centre. Empty or shared site: Ni (2.4 Å from the guest). An atom of Ni (3.9 Å from the guest) stands on a site of Al.", "guest's nearest atoms' distances, Å": {"Ni": [2.51, 2.51, 2.51, 2.52, 2.52, 2.53, 2.58], "Al": [2.69, 2.69, 2.7, 2.87, 2.87, 2.88]}, "guest's Bader charge, e": -0.21, "guest's Bader volume, Å³": 12.9, "guest's moment, μB": 0.0, "relaxation volume, Å³": -8.7, "atoms around the guest (x y z from it, Å)": "Ni 1.41 -1.47 1.47; Ni -1.47 1.41 1.47; Ni -1.48 -1.48 -1.39; Ni 1.42 -1.54 -1.40; Ni -1.54 1.42 -1.40; Ni 1.39 1.39 1.59; Ni -1.49 -1.49 1.49; Al 0.12 2.68 -0.02; Al 2.68 0.12 -0.02; Al 0.00 0.00 -2.70; Al -2.87 -0.04 0.05; Al -0.04 -2.87 0.05; Al -0.05 -0.05 2.88"}, "the highest saddle, in r²SCAN": {"on a hop in which": "the guest moves 2.93 Å", "guest's nearest atoms' distances, Å": {"Ni": [2.29, 2.3, 2.3, 2.3]}, "guest's Bader charge, e": 0.1, "guest's Bader volume, Å³": 13.6, "guest's moment, μB": 0.0, "relaxation volume, Å³": -1.1, "atoms around the guest (x y z from it, Å)": "Ni 0.00 1.62 -1.62; Ni 0.00 1.61 1.63; Ni 0.00 -1.64 -1.61; Ni 0.00 -1.63 1.62; Al 1.40 -0.01 -2.80; Al -1.40 -0.01 -2.80; Al 1.40 2.80 0.01; Al -1.40 2.80 0.01; Al 1.40 -0.01 2.82; Al -1.40 -0.01 2.82; Al 1.40 -2.83 0.01; Al -1.40 -2.83 0.01; Ni -2.84 1.42 -1.42; Ni 2.84 1.42 -1.42; Ni 2.84 1.41 1.43; Ni -2.84 1.41 1.43; Ni 2.84 -1.44 -1.41; Ni -2.84 -1.44 -1.41; Ni 2.84 -1.44 1.43; Ni -2.84 -1.44 1.43"}, "path": {"about": "Energies here are r²SCAN's with the quicker settings, over form A, which is the lowest with the final ones. These hops can be repeated without end, and each round advances the guest by 2.03 Å along [1 -1 0] on average.", "forms": {"A": {"energy, eV": 0.0, "form": "The guest is on a site of Al, 0.08 Å from its centre. Empty or shared site: Ni (2.4 Å from the guest). An atom of Ni (3.9 Å from the guest) stands on a site of Al."}, "B": {"energy, eV": 0.54, "form": "The guest is on a site of Al, 0.01 Å from its centre. Empty site: Al (4.0 Å from the guest)."}, "C": {"energy, eV": 0.63, "form": "The guest is on a site of Al, 0.03 Å from its centre. Empty site: Al (2.9 Å from the guest)."}}, "hops": [{"from": "A", "to": "B", "in which": "an atom of Ni moves 2.33 Å", "top, eV": 1.07}, {"from": "B", "to": "C", "in which": "an atom of Al moves 2.8 Å", "top, eV": 2.2}, {"from": "C", "to": "C", "in which": "the guest moves 2.93 Å", "top, eV": 2.41}, {"from": "C", "to": "B", "in which": "an atom of Al moves 2.8 Å", "top, eV": 2.2}, {"from": "B", "to": "A", "in which": "an atom of Ni moves 2.33 Å", "top, eV": 1.07}]}, "run_times": ["r²SCAN relaxation of the perfect supercell, in our DFT code (108 atoms): 32 s on 16 vCPUs (AMD EPYC).", "r²SCAN single points at the full cutoff, on the fine mesh with a search for lower electronic states, and on the coarse mesh, in our DFT code, 6 runs (107 to 108 atoms): 973 to 1,209 s each on 16 vCPUs (AMD EPYC).", "single points in PBEsol, RPBE, optB86b-vdW, in our DFT code, 4 runs (107 to 108 atoms): 93 to 408 s each on 8 vCPUs (AMD EPYC).", "relaxations of a reference crystal or molecule in each functional, in our DFT code, 8 runs (1 to 4 atoms): 4 to 18 s each on 8 vCPUs (AMD EPYC).", "a search for forms and paths with the learned potential PET-OMat-S 1.0, which only proposes structures (107 atoms): 472 s on 8 vCPUs (Intel Xeon).", "a stretch of the search for the lowest path, which is many r²SCAN relaxations and elastic bands, in our DFT code (107 atoms): 742 s on 16 vCPUs (AMD EPYC).", "r²SCAN single points at the full cutoff, on the fine mesh with a search for lower electronic states, and on the coarse mesh, in our DFT code (107 atoms): 536 s on 32 vCPUs (AMD EPYC).", "a search for single sites' forms with the learned potential PET-OMat-S 1.0, which only proposes structures, 2 runs (107 to 108 atoms): 72 to 195 s each on 4 vCPUs (AMD EPYC).", "r²SCAN relaxations of one site, in our DFT code, 2 runs (107 to 108 atoms): 32 to 54 s each on 8 vCPUs (AMD EPYC)."]}